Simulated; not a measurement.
{"fragment": "Ni(CO)4", "formula": "NiC4O4", "face": "δ-Ni₂Si(100)", "about": "Part of a network of reactions for the thermal atomic layer deposition of Ni2Si on itself. The slab was cut from the crystal at rev-vdW-DF2's lattice (a = 5.016, b = 3.715, c = 7.040 Å), and is 6.9 Å thick, with its lowest 44% of atoms held and Ni outermost. In rev-vdW-DF2 it had the lowest surface energy, by only 1 to 3%, of 57 endings of 9 low-index faces that aren't polar, each in its smallest cell, at chemical potentials midway between those of the film's equilibria with its two neighbouring solids. In rev-vdW-DF2's tests of this slab with Cl, CO and an adatom, a finer k-mesh than the energies' moved an energy of adsorption by up to 0.007 eV (0.5%), a wider cell (where the site was the same) by 0.009 eV (0.7%), and more held layers by 0.07 eV (5.0%), where the percentages are of those energies' mean size. The film is taken to be this form of the crystal, though it may grow in another, or be amorphous.", "method": "Plane-wave PAW DFT. rev-vdW-DF2 made the structures and vibrations, from starts that learned potentials proposed, and r²SCAN+rVV10, optB88-vdW and RPBE are single points on those structures. optB88-vdW is close kin to rev-vdW-DF2, so their agreement shows little, and RPBE has no dispersion, so it binds large fragments too weakly. A star marks what is adsorbed. Each fragment is alone in its cell on a clean face, where a film that grows is crowded and rough. Energies are electronic, with no zero-point energy unless they say so. The slab is Ni48Si24, with its lowest 32 atoms held, in a cell of 1.05 nm² by 25 Å, with a dipole correction. Its k-mesh is 2×2 shifted for structures and 3×3 for energies, which are extrapolated from a Gaussian smearing of 0.2 eV. Each energy had a search for lower electronic states. rev-vdW-DF2's also tested for a magnet, and the other methods have spin only where it found one. Free molecules and solids were relaxed in rev-vdW-DF2 too, in cells and meshes of their own, and each method has one cutoff for them and the slab. Atoms count as bonded within 1.22 times the sum of their covalent radii plus 0.1 Å, and hollows of different stacking aren't told apart. Wavenumbers are with the slab held still, so by the reduced mass the stretch of a bond to one of its atoms is too low, by up to about half where that atom is much the lighter.", "search": "The learned potential PET-MAD relaxed 112 starts, which were made by bringing the free molecule down onto the face, and as that could put its centre on the slab, 72 more that were docked. It then tried 96 changes to the lowest. Another learned potential relaxed 144 more starts. DFT relaxed 5 of the proposed structures.", "known_errors": ["Against 9 binding energies of H, O and small molecules on Ru, Rh and Ir, derived from measurements, the mean absolute error was 0.33 eV (29% of the mean size) in rev-vdW-DF2, 0.49 (43%) in r²SCAN+rVV10, 0.33 (29%) in optB88-vdW and 0.29 (25%) in RPBE. In rev-vdW-DF2, all of them were too strong. RPBE's error is mostly that of NH₃ and two alkanes, which it binds too weakly or not at all. In rev-vdW-DF2, 7 differences between them of over 0.2 eV (0.61 on average) were 25% off, and 100% had the right sign. So rev-vdW-DF2 missed our pass mark (0.2 eV and 25%, with differences under 50% off and 85% right in sign). Trends between faces are barely tested. No measured case had a halogen, a precursor or a large ligand, or was on Mo or a compound.", "In all 26 whole reactions that were checked against tabulated enthalpies (of metal halides, carbonyls and RuO₄), all four methods put the way from the gaseous precursor to the film too far uphill, by a mean 1.6 to 1.9 eV a molecule (47% to 57% of the mean size). Their spread doesn't show this error, and how it's shared among the steps is unknown.", "A random 75 early fragments were searched again, about three times as hard and from another seed. In rev-vdW-DF2 that found a state over 0.1 eV lower (3% of a mean formation energy) in 6 of them, by at most 0.8 eV. The larger ones among them had had about 50 to 65 starts on PET-MAD, where later ones have 112."], "first_starts_that_became_something_else_on_PET-MAD": {"Ni(CO)3* + CO*": 32, "Ni(CO)2* + 2 CO*": 13}, "adsorption_energy_eV": {"reaction": "Ni(CO)4(g) → Ni(CO)4*", "rev-vdW-DF2": -2.02, "r²SCAN+rVV10": -2.21, "optB88-vdW": -2.09, "RPBE": -0.99, "range": "1.22 eV, 67% of their mean size (0.19 eV without RPBE)", "signs": "agree"}, "formation_energy_eV": {"reaction": "Ni(solid) + 4 CH4(g) + 4 H2O(g) → Ni(CO)4* + 12 H2(g)", "rev-vdW-DF2": 6.13, "r²SCAN+rVV10": 7.11, "optB88-vdW": 5.68, "RPBE": 7.23, "range": "1.55 eV, 24% of their mean size (1.43 eV without RPBE)", "signs": "agree"}, "desorption": {"about": "Whole, by detailed balance with an ideal gas, assuming that every collision sticks with no barrier, on 15 sites a nm². It may react sooner. The adsorbate's atoms vibrate harmonically on a rigid slab, with imaginary modes and those under 50 cm⁻¹ raised to that, which understates the entropy of what is loosely bound.", "°C": [200, 300, 400], "rev-vdW-DF2_zero_point_change_on_adsorbing_eV": 0.0, "free_energy_of_adsorption_at_10_Pa_eV": {"rev-vdW-DF2": [-0.73, -0.47, -0.21], "r²SCAN+rVV10": [-0.92, -0.66, -0.4], "optB88-vdW": [-0.79, -0.53, -0.27], "RPBE": [0.31, 0.57, 0.82]}, "log10_rate_constant_per_s": {"rev-vdW-DF2": [-4.0, -0.4, 2.1], "r²SCAN+rVV10": [-6.0, -2.0, 0.7], "optB88-vdW": [-4.6, -0.9, 1.7], "RPBE": [7.1, 8.7, 9.9], "range": [13.1, 10.7, 9.2], "range_without_RPBE": [2.0, 1.6, 1.4]}}, "in_rev-vdW-DF2": {"bonded": "Ni to 2 Ni; C to 1 Ni (×2)", "bonds_to_the_slab_Å": {"Ni1–Ni(s)": [2.5, 2.54], "C4–Ni(s)": [1.83], "C6–Ni(s)": [1.88]}, "own_bonds_Å": {"Ni1–C2": 1.81, "C2–O3": 1.15, "Ni1–C4": 2.05, "C4–O5": 1.17, "Ni1–C6": 1.95, "C6–O7": 1.17, "Ni1–C8": 1.81, "C8–O9": 1.15}, "bader_charge_e": -0.36, "bader_charges_e": {"Ni1": 0.5, "C2": 0.96, "O3": -1.1, "C4": 0.81, "O5": -1.09, "C6": 0.79, "O7": -1.09, "C8": 0.97, "O9": -1.1}, "work_function_eV": {"clean": 4.95, "with_it": 5.36}, "d_band_centre_of_the_bonded_atoms_when_clean_eV": -1.48, "largest_move_of_a_slab_atom_Å": 0.59, "wavenumbers_cm-1": "13 19 38 50 52 66 72 98 146 189 226 292 296 340 360 365 411 423 425 430 455 458 483 1838 1887 2017 2053", "poses_and_their_eV_above_it_on_the_structures_mesh": [["Ni to 2 Ni; C to 1 Ni (×2)", 0.0], ["Ni to 2 Ni; C to 1 Ni (×2); O to 1 Ni", 0.1]], "structure_Å": "Ni1 0.00 0.00 2.13; C2 1.22 -1.04 2.97; O3 1.98 -1.68 3.55; C4 -1.40 -1.47 1.87; O5 -1.96 -2.12 2.67; C6 1.20 1.45 1.65; O7 1.82 2.21 2.30; C8 -1.10 1.03 3.13; O9 -1.77 1.67 3.80; Ni(s) 0.76 0.93 -0.11; Ni(s) -1.09 -1.03 0.13"}, "doubts": ["Some of these results are doubtful; see the notes after them."], "notes_on_the_results": {"doubts": ["In DFT 2 of its 5 starts didn't stay whole, and the lowest of those became Ni(CO)3* + CO*, so this minimum may be a high and short-lived one, whose energy is no guide to how strongly the face binds it."]}, "run_times": ["a search for a fragment's poses with the learned potential PET-MAD (81 atoms): 2,002 s on 16 vCPUs (AMD EPYC).", "relaxations with a learned potential, and not DFT (81 atoms): 30 s on one shared H100.", "rev-vdW-DF2 relaxation of a slab, 6 runs (72 to 81 atoms): 23 to 353 s each on 16 vCPUs (AMD EPYC, Intel Xeon).", "rev-vdW-DF2 single point on a slab, with a search for lower electronic states, 3 runs (72 to 81 atoms): 17 to 917 s each on 16 vCPUs (AMD EPYC, Intel Xeon).", "r²SCAN+rVV10 single point on a slab, with a search for lower electronic states, 2 runs (72 to 81 atoms): 100 to 171 s each on 16 vCPUs (AMD EPYC).", "optB88-vdW single point on a slab, with a search for lower electronic states, 2 runs (72 to 81 atoms): 37 to 55 s each on 16 vCPUs (AMD EPYC).", "RPBE single point on a slab, with a search for lower electronic states, 2 runs (72 to 81 atoms): 30 to 36 s each on 16 vCPUs (AMD EPYC).", "rev-vdW-DF2 force constants of an adsorbate by finite differences in the DFT code, 2 runs (81 atoms): 491 to 1,733 s each on 16 vCPUs (Intel Xeon)."]}